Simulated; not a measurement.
{"formula": "Cs3InBi2", "space_group": "Ibam", "property": "spin–orbit splittings at the band edges", "method": {"name": "r²SCAN with spin–orbit coupling", "program": "dft", "known_error": "In our tests on 11 semiconductors with no atom heavier than tellurium, r²SCAN's split-off energies were typically 5% under the measured ones (in Carrier and Wei, arXiv:cond-mat/0403409), while its gaps are usually too narrow, and its spin splittings have had only one test against measurement (Sakano et al., arXiv:1205.3005)."}, "notes": ["The bands, and so the gap, were made self-consistent with spin–orbit coupling, with no atom moved.", "The crystal has an inversion, which with time reversal keeps every level twofold, so no band's spins are split.", "Coordinates of k are in the reciprocal axes of the conventional cell.", "The remaining notes are on the crystal's structure and ground state.", "The ground state's two gaps alone don't show whether spin–orbit coupling has inverted the bands.", "Without spin–orbit coupling, the gap in r²SCAN+rVV10 of a compound of Pb, Bi or Po can be far wider than the real one, as it is in PbTe and Bi₂Te₃.", "With spin–orbit coupling a gap in r²SCAN+rVV10 is usually too narrow, unless the bands are inverted, so it needn't be nearer the real one than the gap without."], "caution": "Some of these results are doubtful; see the notes after them.", "values": {"r²SCAN_gap_without_the_coupling_eV": 0.55, "r²SCAN_gap_with_the_coupling_eV": 0.27, "valence_top_at": "near k = (0, 0.83, 0)", "conduction_bottom_at": "Γ", "valence_spin_splitting_meV": 0, "valence_spin_splitting_coefficient_α_eV_Å": 0, "conduction_spin_splitting_meV": 0, "conduction_spin_splitting_coefficient_α_eV_Å": 0}, "structure": {"cell": {"a": 9.006, "b": 16.504, "c": 7.787}, "sites": [["Cs", "4a", 0, 0, 0.25], ["Cs", "8j", 0.2205, 0.3311, 0], ["In", "4b", 0.5, 0, 0.25], ["Bi", "8j", 0.1806, 0.5977, 0]], "relaxed_in": "r²SCAN+rVV10", "starting_structure": "a calculated one from the Alexandria database"}, "ground_state": {"method": "r²SCAN+rVV10", "program": "dft", "energy_above_hull_meV_per_atom": 16, "magnetic_order": "none"}, "notes_on_the_results": {"notes": ["In so narrow a gap the coupling may have inverted the bands, which this calculation doesn't check.", "Without the coupling, neither edge is a threefold level that lies clear of the other bands, so no split-off energy is given."]}, "run_times": {"this_property": ["r²SCAN single point, 2 runs (12 atoms): 9 s (16 k-points) and 16 s (75 k-points) on 4 vCPUs (Intel Xeon).", "r²SCAN single point with band energies (12 atoms, 48 k-points, bands at 62 k-points): 19 s on 16 vCPUs (Intel Xeon).", "r²SCAN single point with band energies (12 atoms, 48 k-points, bands at 11 k-points): 17 s on 4 vCPUs (Intel Xeon).", "r²SCAN+SOC single point with band energies (12 atoms, 32 k-points, with a search for the band edges over many further k-points): 33 s on 16 vCPUs (Intel Xeon).", "Together these used 17 vCPU-minutes."]}}